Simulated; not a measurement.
{"formula": "LaZrGa", "space_group": "P4/nmm", "property": "plasma frequency and Fermi velocity", "method": {"name": "r²SCAN", "program": "The DFT code and BoltzTraP2 26.3.1", "known_error": "In our tests on 28 metals, its plasma frequencies missed the measured ones by 13% in the median and were mostly too high, most of all in the magnets Fe and FeSn, at 1.7 and 2.6 times the measured."}, "notes": ["BoltzTraP2 interpolated the bands from 180 irreducible k-points. The sums over the Fermi surface are at 300 K, without spin–orbit coupling. The plasma frequency is Drude's, unscreened. All electrons are taken to have one mean free path λ, which isn't calculated. Correlations that make electrons heavier are left out.", "These are the figures of the magnetic order that is given, and can change much with that order.", "The remaining notes are on the crystal's structure and ground state.", "r²SCAN can give a metal moments that are too large, or that the real one lacks, and can choose the wrong order."], "values": {"plasma_frequency_eV": 2.64, "rms_fermi_velocity_1e5_m_per_s": 2.7, "resistivity_times_mean_free_path_1e-16_ohm_m2": 22.7, "lowest_plasma_frequency_eV": 1.91, "highest_plasma_frequency_eV": 2.93, "resistivity_times_mean_free_path_along_best_axis_1e-16_ohm_m2": 19.5, "resistivity_times_mean_free_path_along_worst_axis_1e-16_ohm_m2": 33.8}, "structure": {"origin_choice": 2, "cell": {"a": 4.431, "c": 8.048}, "sites": [["La", "2c", 0.25, 0.25, 0.3514], ["Zr", "2a", 0.75, 0.25, 0], ["Ga", "2c", 0.25, 0.25, 0.7687]], "relaxed_in": "r²SCAN", "starting_structure": "a calculated one from the Alexandria database"}, "ground_state": {"method": "r²SCAN", "program": "dft", "energy_above_hull_meV_per_atom": 66, "magnetic_order": "antiferromagnetic"}, "notes_on_the_results": {"notes": ["The plasma frequency is 2.93 eV in the ab plane and 1.91 along c, with a root mean square of 2.64. On their own k-mesh, these sums have 0.96 states per eV and atom at the Fermi level.", "The resistivity times λ is 19.5 × 10⁻¹⁶ Ω m² in the ab plane and 33.8 along c, with a harmonic mean of 22.7."]}, "run_times": {"this_property": ["r²SCAN single point with band energies, 5 runs (12 atoms, 288 k-points, spin-polarised): from 43 s (bands at 84 k-points) to 92 s (bands at 320 k-points) on 16 vCPUs (AMD EPYC), summing to 4.9 min.", "BoltzTraP2, band interpolation and Boltzmann transport, 3 runs (12 atoms, 24 bands): from 5 s (180 irreducible k-points) to 6 s (84 irreducible k-points) on 4 vCPUs (AMD EPYC), summing to 17 s.", "Together these used 80 vCPU-minutes."]}}